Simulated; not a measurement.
{"formula": "Sr2Mg4Au3In", "space_group": "P-4m2", "property": "Bader charges", "method": {"name": "r²SCAN, with Bader's analysis of the density", "program": "our DFT code", "known_error": "In our tests on over 100 crystals, our DFT code's and VASP's mean charges of an element differed by 0.01 e in the median, and by about 0.3 e at most, in perchlorates, where our DFT code's match a calculation with all the electrons."}, "notes": ["Sites are numbered by element in the order of the structure's list, and are given only where an element's atoms differ by 0.05 e or more.", "A Bader charge is not an oxidation state: in a salt it's usually smaller, and in an alloy it also counts how the atoms share the space.", "Our own script averages the atoms' charges, and gives any maximum of the density on a bond between two like atoms of a non-metal or metalloid to those atoms.", "Electrons between the atoms, as in an electride, count as an atom's unless the density has a maximum there.", "The values leave out spin–orbit coupling."], "values": {"mean_charges_e": {"Sr": 1.39, "Mg": 1.41, "Au": -2.41, "In": -1.2}, "charges_of_unlike_sites_e": {"Au1": -1.85, "Au2": -2.68}, "mean_basin_volumes_Å3": {"Sr": 21.2, "Mg": 8.2, "Au": 44.8, "In": 36.4}}, "structure": {"cell": {"a": 4.601, "c": 11.617}, "sites": [["Sr", "2g", 0, 0.5, 0.2518], ["Mg", "1a", 0, 0, 0], ["Mg", "1b", 0.5, 0.5, 0], ["Mg", "2g", 0, 0.5, 0.6374], ["Au", "1c", 0.5, 0.5, 0.5], ["Au", "2g", 0, 0.5, 0.8682], ["In", "1d", 0, 0, 0.5]], "relaxed_in": "r²SCAN", "starting_structure": "a calculated one from the Alexandria database"}, "ground_state": {"method": "r²SCAN", "program": "our DFT code", "energy_above_hull_meV_per_atom": 82, "magnetic_order": "none"}, "run_times": {"this_property": ["Our DFT code, r²SCAN single point with Bader charges (10 atoms, 384 k-points): 34 s on 4 vCPUs (AMD EPYC)."]}}